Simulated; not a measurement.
{"material": "amorphous Ti₈₀Zr₂₀ oxide", "nominal_atomic_percent": {"O": 66.67, "Ti": 26.67, "Zr": 6.67}, "how_its_cells_were_made": "The learned potential PET-MAD-S 1.6 cooled 6 melts of about 102 atoms (starting temperature 2900 to 3400 K) at 63 to 74 K/ps, with its pressure corrected to DFT's, to 45% of their starting temperature, and then to 300 K in a few ps. VASP, in r²SCAN+rVV10 without spin, then relaxed each glass's atoms and volume at 0 K. Springs kept the hot anions from pairing. So fast a quench leaves more disorder than a real glass has, and the composition may really crystallise or unmix.", "cell": "Number 3 of 5. One cell's values scatter about the glass's.", "atoms_in_the_cell": {"O": 68, "Ti": 27, "Zr": 7}, "structure": {"method": "A learned potential's quench, last relaxed in r²SCAN+rVV10 by our DFT code.", "cubic_cell_side_angstrom": 10.467, "positions_angstrom": {"O": [[10.1, 2.74, 7.52], [6.3, 10.12, 2.1], [3.66, 0.76, 1.7], [10.11, 7.9, 6.6], [0.04, 4.95, 8.88], [4.24, 3.67, 3.65], [6.45, 1.69, 3.75], [8.23, 3.66, 10.26], [3.17, 6.61, 3.85], [8.33, 10.05, 3.7], [7.55, 10.15, 8.97], [6.96, 2.45, 8.4], [3.02, 8.73, 0.66], [3.02, 5.32, 8.57], [1.6, 2.96, 9.19], [2.29, 8.61, 8.71], [7.42, 8.19, 7.22], [8.79, 10.13, 6.04], [4.99, 9.72, 7.93], [4.1, 5.81, 1.44], [2.3, 7.42, 6.28], [9.11, 7.39, 8.98], [0.45, 10.25, 7.49], [9.46, 8.2, 2.47], [9.6, 3.92, 4.93], [9.2, 5.97, 0.8], [3.69, 9.31, 5.75], [0.21, 1.66, 4.24], [6.63, 4.17, 5.19], [6.41, 1.53, 0.14], [3.23, 4.9, 6.1], [4.63, 10.35, 10.16], [6.08, 9.45, 5.12], [0.93, 10.23, 1.68], [1.94, 2.43, 2.47], [4.49, 2.01, 8.95], [7.47, 7.87, 1.14], [0.66, 7.48, 0.7], [2.72, 0.49, 7.33], [6.26, 3.27, 1.67], [9.32, 5.21, 2.95], [10.0, 9.44, 10.05], [8.45, 2.98, 2.5], [4.57, 2.64, 6.21], [8.39, 5.58, 6.72], [5.62, 4.48, 7.9], [6.08, 0.94, 6.73], [8.0, 7.49, 4.39], [1.16, 5.0, 1.87], [3.89, 3.25, 0.52], [3.19, 1.3, 4.78], [4.84, 7.3, 8.24], [1.83, 0.58, 9.89], [6.79, 5.34, 2.91], [8.66, 0.6, 1.33], [0.44, 6.88, 4.11], [7.95, 2.1, 5.85], [6.51, 5.35, 0.26], [9.91, 1.36, 9.29], [1.75, 4.26, 4.22], [10.43, 2.67, 0.87], [1.83, 2.76, 6.64], [0.71, 5.42, 6.58], [5.21, 8.03, 0.3], [5.12, 6.91, 5.76], [5.56, 7.82, 2.92], [3.49, 9.34, 3.2], [1.15, 9.61, 4.86]], "Ti": [[0.1, 6.48, 2.24], [10.25, 0.78, 0.58], [9.76, 6.23, 7.58], [5.8, 8.36, 6.78], [9.88, 3.25, 9.59], [1.9, 9.18, 6.58], [7.14, 1.42, 1.84], [8.0, 4.58, 1.51], [1.45, 8.99, 10.38], [4.24, 7.94, 4.32], [6.02, 3.5, 3.51], [1.17, 1.43, 8.12], [2.98, 3.16, 5.22], [9.75, 2.37, 5.76], [6.1, 0.66, 8.86], [1.84, 6.07, 5.13], [4.57, 9.54, 1.63], [4.2, 0.6, 6.3], [9.15, 7.78, 0.35], [4.11, 8.65, 9.35], [5.67, 6.57, 1.33], [7.44, 8.61, 2.84], [6.33, 2.92, 6.74], [3.43, 1.51, 10.38], [7.31, 0.37, 5.13], [1.67, 4.36, 7.87], [4.39, 5.71, 7.37]], "Zr": [[2.09, 0.49, 3.2], [9.76, 8.73, 4.65], [3.02, 4.24, 2.09], [9.09, 9.3, 8.0], [8.13, 5.48, 4.69], [5.9, 3.47, 9.93], [0.08, 3.33, 3.0]]}}, "density": {"method": "The volume that VASP's r²SCAN+rVV10 gave after the learned potential's quench.", "known_error": "It was 4% from the measured density (root mean square) in 45 oxide glasses and dense films.", "g_per_cm3": 4.37}, "thermal_conductivity": {"method": "Calculated by the harmonic theory of Allen and Feldman, in r²SCAN+rVV10 without spin, by our plane-wave PAW DFT code. That relaxed the cell's atoms again at its volume, to 0.003 eV/Å, and found its force constants by perturbation theory, at 500 eV and Γ. They were interpolated to 4×4×4 wavevectors, with the long-ranged forces of the Born charges. A mode's diffusivity sums its couplings to the others by the heat flux, and we gave that sum's delta function a Gaussian's standard deviation of 1.2 meV, which is four spacings of the lower half of the modes. The modes have Bose–Einstein statistics, and the structure is frozen at every temperature. Anharmonicity, the long free paths of sound waves, any electrons' heat and a film's interfaces are left out.", "known_error": "It usually reads low, and it failed its check on films. For about 55 bulk oxide glasses at room temperature, it gave a median 0.8 of the measured value, and 0.65 to 1.1 for eight in ten. About a quarter of those were measured as diffusivities, which we multiplied by our own heat capacities. For 19 oxide and nitride films the median was 0.8 too, but that range was 0.5 to 1.6, and it predicted the changes between one laboratory's films no better than assuming none. In–Zn and In–Ga–Zn oxides read 0.45 to 0.75, and no oxide of Hf or Zr could be checked. Other temperatures are nearly unchecked, and the cold values can be much lower still, as Si₃N₄'s was at 100 K.", "cautions": ["Some of these results are doubtful; see the notes after them."], "at_300_k_w_per_m_k": 1.18, "along_x_y_and_z_at_300_k_w_per_m_k": [1.17, 1.2, 1.15], "by_temperature_w_per_m_k": {"100 K": 0.516, "150 K": 0.764, "200 K": 0.949, "250 K": 1.08, "300 K": 1.18, "400 K": 1.29, "500 K": 1.36, "600 K": 1.4}, "notes_on_the_results": {"cautions": ["In this cell, some interpolated modes away from Γ are imaginary, and are left out.", "In this cell, halving or doubling the Gaussian changes the value at 100 K by 16%."]}}, "dielectric_response": {"method": "Perturbation theory in r²SCAN+rVV10 by our DFT code, on a shifted 2×2×2 mesh, with the ions' part from the harmonic modes at Γ. One soft mode can dominate that part in a cell.", "known_error": "These weren't themselves checked against measurements. In 356 oxide cells both constants were a median 2% above those of a method in VASP, whose static constant erred by about 25% against measured oxides. That one was 1.6 to 1.8 times too high for five of nine films with much La or Zr, and only 0.4 to 0.6 of the four highest measured constants, those of Nb₂O₅, SrTa₂O₆, LaLuO₃ and a bismuth borate.", "electronic_dielectric_constant": 5.58, "static_dielectric_constant": 35.5, "mean_born_charges_e": {"O": -2.62, "Ti": 5.16, "Zr": 5.61}}, "notes_on_the_results": {"remarks": ["One melt gave no relaxation. The relaxation stalled."]}, "run_times": ["r²SCAN+rVV10 relaxation, perturbation theory with a field and Allen–Feldman sums in our DFT code (102 atoms): 552 s on 16 vCPUs (AMD EPYC)."]}